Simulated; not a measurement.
{"material": "amorphous Sb₂₂Ge₂₀Se₃₁Te₂₇", "family": "infrared chalcogenide glasses", "design": {"base": "Sb", "second": "Ge", "second_percent": 20, "third": "Se", "third_percent": 31, "fourth": "Te", "fourth_percent": 27}, "nominal_atomic_percent": {"Ge": 20.0, "Sb": 22.0, "Se": 31.0, "Te": 27.0}, "method": "A learned potential (a NEP) cooled 6 melts of about 100 atoms (starting temperature 1200 K) at 0.7 K/ps, under 0.3 GPa, and another, PET-MAD, annealed them. r²SCAN+rVV10 then relaxed each glass's atoms and volume at 0 K. The melts were cooled under a load, which was chosen to bring six trial glasses near their measured densities. So fast a quench leaves more disorder than a real glass has, and the composition may really crystallise or unmix. VASP then calculated the cells in r²SCAN+rVV10 at one k-point, without spin. A cell counts as relaxed if no force is over 0.15 eV/Å. A learned potential proposes how the ions follow a strain or a field, and directions in which it slides are pinned. That can leave one cell's modulus a fifth too high. The moduli are Voigt's averages, an upper bound. Neighbours are counted within 0.4 Å of the sum of their covalent radii but not across four-membered rings, and their means are over the atoms. The mean bond length averages each kind of bond's median. The formation energy is from the elements' crystals and molecules, whose runs had their own cutoff and k-meshes, with no correction. The electrons' responses are plain r²SCAN's. The spectrum is of independent electrons on a finer mesh, with the empty bands raised by HSE06's shift. Tauc's line is fitted where α is 100,000 to 400,000 per cm. The index is at 1550 nm, from that spectrum alone. The index leaves out the defects' absorption, below the Tauc gap or under 0.25 eV in r²SCAN. A nearly gapless cell's index can be a fifth from the others'.", "check_against_measurements": {"summary": "Against measurements on chalcogenide films and glasses, this method's mean error, and its root-mean-square error in a change, were: density 3% low and 4% (32 cases, and 1 with no value); Young's modulus 14% low and 20% (32 cases); index 7% high and 11% (18 cases); dielectric constant κ 4% high and 24% (8 cases, and 2 with no value); Tauc gap 22% low and 29% (27 cases). Over amorphous materials of all sorts, they were 1% high and 2% for 50 bond lengths, and 1% high and 13% for 53 coordination numbers. Between like materials the Tauc gap did no better than predicting no change. There were too few cases to judge dielectric constant κ. No formation energy or thermal conductivity was compared.", "properties": {"density": {"bar": "met", "least_change_taken_as_resolved": "10%"}, "Young's modulus": {"bar": "missed, with an error in a change of 20%, against a bar of 13% and 44% for predicting no change", "least_change_taken_as_resolved": "22%"}, "refractive index": {"bar": "missed, with an error in a change of 11%, against a bar of 3.5% and 22% for predicting no change", "least_change_taken_as_resolved": "13%"}, "mean bond length": {"bar": "missed, with an error in a change of 2.7% among films, against a bar of 2% and 22% for predicting no change", "least_change_taken_as_resolved": "4%"}, "mean coordination number": {"bar": "missed, with an error in a change of 13% (15% among films), against a bar of 10% and 69% for predicting no change", "least_change_taken_as_resolved": "17%"}}, "failed": {"Tauc gap, between like materials": "an error in a change of 29%, against a bar of 9% and 24% for predicting no change"}}, "remarks": ["Tauc's line is fitted to the cells' mean r²SCAN spectrum of independent electrons, raised by that much, where α is 100,000 to 400,000 cm⁻¹."], "density_g_per_cm3": {"mean": 5.3, "standard_error": 0.019, "cells": 6}, "youngs_modulus_gpa": {"mean": 22.203, "standard_error": 0.873, "cells": 6}, "refractive_index": {"mean": 4.009, "standard_error": 0.107, "cells": 4}, "static_dielectric_constant": {"mean": 25.147, "standard_error": 0.91, "cells": 4}, "tauc_gap_ev": {"mean": 0.797, "standard_error": 0.046, "cells": 4}, "mean_coordination": {"mean": 2.71, "standard_error": 0.023, "cells": 6}, "mean_bond_length_angstrom": {"mean": 2.663, "standard_error": 0.01, "cells": 6}, "formation_energy_ev_per_atom": {"mean": -0.081, "standard_error": 0.002, "cells": 6}, "reuss_lower_bound_on_youngs_modulus_gpa": 20.152, "neighbours": {"Ge": {"Ge": {"number": 0.233, "median_distance_angstrom": 2.535}, "Sb": {"number": 0.117, "median_distance_angstrom": 2.734}, "Se": {"number": 1.775, "median_distance_angstrom": 2.416}, "Te": {"number": 1.433, "median_distance_angstrom": 2.685}}, "Sb": {"Ge": {"number": 0.106, "median_distance_angstrom": 2.734}, "Sb": {"number": 0.182, "median_distance_angstrom": 2.937}, "Se": {"number": 1.424, "median_distance_angstrom": 2.654}, "Te": {"number": 1.485, "median_distance_angstrom": 2.901}}, "Se": {"Ge": {"number": 1.145, "median_distance_angstrom": 2.416}, "Sb": {"number": 1.011, "median_distance_angstrom": 2.654}}, "Te": {"Ge": {"number": 1.062, "median_distance_angstrom": 2.685}, "Sb": {"number": 1.21, "median_distance_angstrom": 2.901}, "Te": {"number": 0.049, "median_distance_angstrom": 2.928}}}, "spectrum": {"note": "Near and below the gap it includes the defect states that so fast a quench leaves.", "photon_energy_ev": [0.3, 0.8, 1.3, 1.8, 2.3, 2.8, 3.3, 3.8], "epsilon_2": [0.0, 1.372, 5.297, 9.225, 12.552, 14.679, 14.797, 13.661]}, "notes_on_the_results": {"remarks": ["HSE06's highest filled and lowest empty levels at Γ, which may be a defect's, lie 1.08, 0.74, 0.93, 0.91 eV apart in the cells. It puts the six levels on each side of the gap 0.33 eV further apart, on average, than r²SCAN does.", "The cells' own indices are 3.873, 4.214, 3.779, 4.163, and those cells' mean density is 5.305 g/cm³.", "These cells' mean spectrum absorbs at the index's wavelength (α is about 10,000 cm⁻¹), so that figure is the real part."]}, "run_times": ["melt and quench on a learned NEP in LAMMPS, and an anneal on PET-MAD-S 1.6, 6 runs (100 atoms): 968 to 1,120 s each on 4 vCPUs (AMD EPYC).", "r²SCAN+rVV10 relaxation in VASP, 6 runs (100 atoms): 474 to 1,343 s each on 16 vCPUs (AMD EPYC, Intel Xeon).", "r²SCAN response to a field in VASP, 4 runs (100 atoms): 1,144 to 3,136 s each on 16 vCPUs (AMD EPYC, Intel Xeon).", "r²SCAN+rVV10 force constants in VASP, 4 runs (100 atoms): 494 to 716 s each on 16 vCPUs (AMD EPYC, Intel Xeon).", "r²SCAN+rVV10 elastic constants in VASP, 6 runs (100 atoms): 771 to 962 s each on 16 vCPUs (AMD EPYC, Intel Xeon).", "HSE06 levels in VASP, 4 runs (100 atoms): 150 to 224 s each on 16 vCPUs (AMD EPYC, Intel Xeon).", "r²SCAN optical spectrum in VASP, 4 runs (100 atoms): 440 to 1,213 s each on 16 vCPUs (AMD EPYC)."]}